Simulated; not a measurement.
{"formula": "CaMgSi2", "space_group": "Pnma", "property": "electric field gradients and quadrupole couplings", "method": {"name": "r²SCAN", "program": "dft", "known_error": "In our tests on 74 crystals, 83 quadrupole couplings of various elements lay typically 10% from the measured ones, and within 25% four times in five, though small ones can be far off."}, "notes": ["The gradients are for atoms at rest. Vzz is the tensor's principal value of largest size. A coupling is the size of eQVzz/h, for the isotope's tabulated quadrupole moment Q (Stone, IAEA, INDC(NDS)-0833, 2021). A site's number counts its element's sites in the structure's order."], "caution": "Some of these results are doubtful; see the notes after them.", "structure": {"cell": {"a": 6.792, "b": 4.399, "c": 11.263}, "sites": [["Ca", "4c", 0.1426, 0.25, 0.1512], ["Mg", "4c", 0.1455, 0.25, 0.4434], ["Si", "4c", 0.0307, 0.25, 0.6671], ["Si", "4c", 0.1772, 0.25, 0.8585]], "relaxed_in": "r²SCAN", "starting_structure": "a calculated one from the Alexandria database"}, "values": {"sites": {"Ca": {"Vzz_1e21_V_per_m2": -1.46, "asymmetry": 0.93, "isotope": "43Ca", "quadrupole_coupling_size_MHz": 1.44, "highest_NQR_line_MHz": 0.28}, "Mg": {"Vzz_1e21_V_per_m2": 0.57, "asymmetry": 0.72, "Vzz_axis": "at 66° to its shortest bond (to Si)", "isotope": "25Mg", "quadrupole_coupling_size_MHz": 2.73, "highest_NQR_line_MHz": 0.755}, "Si1": {"Vzz_1e21_V_per_m2": 1.91, "asymmetry": 0.13}, "Si2": {"Vzz_1e21_V_per_m2": -2.16, "asymmetry": 0.93}}}, "ground_state": {"method": "r²SCAN", "program": "dft", "energy_above_hull_meV_per_atom": 27, "magnetic_order": "none"}, "notes_on_the_results": {"notes": ["At Ca, Si1 and Si2, a coarser mesh of k-points may change the gradient by up to a quarter, or by 0.04 × 10²¹ V/m² where it is small.", "Where the asymmetry is near 1, Vzz's sign and axis say little."]}, "run_times": {"this_property": ["r²SCAN single point with electric field gradients, 2 runs (16 atoms): 9 s (288 k-points) and 13 s (560 k-points) on 16 vCPUs (AMD EPYC)."]}}